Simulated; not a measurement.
{"formula": "Y2MnSnO6", "space_group": "R3", "property": "infrared spectrum", "method": {"name": "r²SCAN+U (U = 1.7 eV on Mn), from the harmonic vibrations at Γ and the Born charges, with those charges from Berry phases, and with the electronic permittivity in HSE06", "program": "dft", "known_error": "In our tests of r²SCAN on 200 measured infrared and Raman lines of 41 crystals, half of the frequencies were within 1.6% and nine in ten within 7%, soft ones worst, but no intensity was compared with a measurement; none of those tests was on a magnet."}, "notes": ["In our tests HSE06's electronic permittivity was 5% below the measured one in MnO, and 7 to 25% below PBEsol+U's in four oxides.", "By symmetry, the optical modes are 9A + 9E, seen in both Raman and infrared spectra.", "Only a few kinds of bond are examined in naming a mode's motion, so it may also stretch others.", "The magnetic order has less symmetry than the atoms, and the modes are averaged over its domains, so any splitting that it causes is left out.", "The lines are at their harmonic, transverse frequencies. Stability away from Γ wasn't calculated. Intensities are areas, averaged over directions and for a mole of the formula as it's written. A relative one has the largest as 100. Brackets give the direction of the field that is absorbed. Only the main shares of the kinetic energy are given.", "The values leave out spin–orbit coupling.", "The remaining notes are on the crystal's structure and ground state.", "In our tests on oxides of divalent Mn or Ni, the gap in r²SCAN with a U was mostly too narrow, by up to 1.8 eV.", "r²SCAN+U can choose the wrong magnetic order, or give one to a crystal that really has none."], "caution": "Some of these results are doubtful; see the notes after them.", "structure": {"cell": {"a": 5.591, "c": 14.542}, "sites": [["Y", "3a", 0, 0, 0], ["Y", "3a", 0, 0, 0.4978], ["Mn", "3a", 0, 0, 0.2219], ["Sn", "3a", 0, 0, 0.7125], ["O", "9b", 0.05, 0.3446, 0.7791], ["O", "9b", 0.0592, 0.689, 0.283]], "relaxed_in": "r²SCAN+U (U = 1.7 eV on Mn)", "starting_structure": "a calculated one from the Alexandria database"}, "values": {"infrared_active_lines": 18, "strongest_line_cm-1": 417, "its_intensity_km_per_mol": 1725, "total_intensity_km_per_mol": 7829, "highest_polar_longitudinal_frequency_cm-1": 649, "lines": [{"frequency_cm-1": 145, "symmetry": "A (∥ c)", "relative_intensity": 3, "raman_active": true, "kinetic_energy": "Y 51%, Mn 28%, Sn 18%"}, {"frequency_cm-1": 184, "symmetry": "A (∥ c)", "relative_intensity": 0, "raman_active": true, "kinetic_energy": "Y 44%, Mn 44%"}, {"frequency_cm-1": 184, "symmetry": "E (⊥ c)", "relative_intensity": 4, "raman_active": true, "kinetic_energy": "Y 68%"}, {"frequency_cm-1": 196, "symmetry": "E (⊥ c)", "relative_intensity": 2, "raman_active": true, "kinetic_energy": "Mn 49%, Y 31%, Sn 15%"}, {"frequency_cm-1": 227, "symmetry": "A (∥ c)", "relative_intensity": 40, "raman_active": true, "kinetic_energy": "Y 51%, O 31%"}, {"frequency_cm-1": 232, "symmetry": "E (⊥ c)", "relative_intensity": 18, "raman_active": true, "kinetic_energy": "Y 43%, O 22%, Sn 19%"}, {"frequency_cm-1": 262, "symmetry": "E (⊥ c)", "relative_intensity": 15, "raman_active": true, "kinetic_energy": "O 88%"}, {"frequency_cm-1": 305, "symmetry": "A (∥ c)", "relative_intensity": 41, "raman_active": true, "kinetic_energy": "O 53%, Sn 34%"}, {"frequency_cm-1": 308, "symmetry": "E (⊥ c)", "relative_intensity": 83, "raman_active": true, "kinetic_energy": "O 83%"}, {"frequency_cm-1": 353, "symmetry": "A (∥ c)", "relative_intensity": 0, "raman_active": true, "kinetic_energy": "O 98%"}, {"frequency_cm-1": 375, "symmetry": "E (⊥ c)", "relative_intensity": 70, "raman_active": true, "kinetic_energy": "O 90%"}, {"frequency_cm-1": 394, "symmetry": "A (∥ c)", "relative_intensity": 33, "raman_active": true, "kinetic_energy": "O 97%"}, {"frequency_cm-1": 417, "symmetry": "E (⊥ c)", "relative_intensity": 100, "raman_active": true, "kinetic_energy": "O 92%", "motion": "stretches Sn–O and Mn–O"}, {"frequency_cm-1": 464, "symmetry": "E (⊥ c)", "relative_intensity": 9, "raman_active": true, "kinetic_energy": "O 98%"}, {"frequency_cm-1": 496, "symmetry": "A (∥ c)", "relative_intensity": 18, "raman_active": true, "kinetic_energy": "O 96%", "motion": "stretches Sn–O and Mn–O"}, {"frequency_cm-1": 550, "symmetry": "E (⊥ c)", "relative_intensity": 15, "raman_active": true, "kinetic_energy": "O 96%", "motion": "stretches Sn–O"}, {"frequency_cm-1": 558, "symmetry": "A (∥ c)", "relative_intensity": 0, "raman_active": true, "kinetic_energy": "O 100%"}, {"frequency_cm-1": 611, "symmetry": "A (∥ c)", "relative_intensity": 1, "raman_active": true, "kinetic_energy": "O 100%", "motion": "stretches Sn–O"}]}, "ground_state": {"method": "r²SCAN+U", "program": "dft", "energy_above_hull_meV_per_atom": 59, "magnetic_order": "antiferromagnetic"}, "notes_on_the_results": {"notes": ["The second strongest line, at 308 cm⁻¹, is 83% as strong as the strongest, so a small error could make them change places.", "The Born charges, as means over directions and each element's atoms, are 3.81 for Y, 2.41 for Mn, 3.96 for Sn and −2.33 for O. A line's dipole needn't follow from the mean Born charges, since their principal values run from −2.86 to −1.70 for O."]}, "run_times": {"this_property": ["r²SCAN+U finite-difference Γ-point phonons with their ground state (20 atoms, 60 k-points, spin-polarised): 62 min on 16 vCPUs (Intel Xeon).", "r²SCAN+U single point with Berry-phase polarisation, 61 runs (20 atoms, 120 k-points, spin-polarised): 17 to 70 s each on 16 vCPUs, summing to 40 min.", "HSE06 single point (20 atoms, 18 k-points, spin-polarised): 25 s on 16 vCPUs (AMD EPYC).", "HSE06 DFPT permittivity and Born charges with their ground state (20 atoms, 18 k-points, further k-points of its own for the field's response, spin-polarised): 7.6 min on 32 vCPUs (Intel Xeon).", "Together these used 32 vCPU-hours."]}}